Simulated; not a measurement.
{"formula": "Sr3Fe2O4Cl2", "space_group": "I4/mmm", "property": "band gap and magnetic moments under pressure", "method": {"name": "r²SCAN+U (U = 2.5 eV on Fe), from cells of slightly less and more volume with the shape and atoms relaxed, at 0 K", "program": "dft", "known_error": "In our tests of r²SCAN on nine mostly stiff crystals without moments, the gap's dE/d ln V was on average 1.0 eV from the measured one and its dE/dP 7 meV per GPa, though a soft crystal's error per GPa can be many times that, and those tests say nothing of a magnet's slopes."}, "notes": ["The remaining notes are on the crystal's structure and ground state.", "In our tests on oxides, the gap in r²SCAN with a U missed measured ones by 0.5 eV on average, and was about as often too wide as too narrow.", "r²SCAN+U can choose the wrong magnetic order, or give one to a crystal that really has none."], "caution": "Some of these results are doubtful; see the notes after them.", "values": {"gap_slope_with_pressure_meV_per_GPa": null, "gap_slope_with_log_volume_eV": null, "least_direct_gap_slope_with_log_volume_eV": 0.1, "log_moment_slope_with_log_volume": 0.05, "hydrostatic_bulk_modulus_GPa": 66.3}, "structure": {"cell": {"a": 4.023, "c": 22.652}, "sites": [["Sr", "2a", 0, 0, 0], ["Sr", "4e", 0, 0, 0.1516], ["Fe", "4e", 0, 0, 0.4265], ["O", "8g", 0, 0.5, 0.0774], ["Cl", "4e", 0, 0, 0.2955]], "relaxed_in": "r²SCAN+U (U = 2.5 eV on Fe)", "starting_structure": "a calculated one from the Materials Project"}, "ground_state": {"method": "r²SCAN+U", "program": "dft", "energy_above_hull_meV_per_atom": 41, "band_gap_eV": 2.82, "magnetic_order": "antiferromagnetic"}, "notes_on_the_results": {"notes": ["With 2% less and more volume (steps of 0.02 in ln V), and the shape and atoms relaxed, in the same magnetic order, the pressure changes by +1.47 and −1.18 GPa, which is a bulk modulus of 66.3 GPa. Each 1% of volume changes a by 0.16% and c by 0.68%.", "The r²SCAN+U gap changes by −1 meV when squeezed and by −8 meV when stretched. Those make no single slope, as the bottom of the conduction bands moves to another k-point when squeezed. The squeezed side alone gives a dE/d ln V of 0.06 eV and the stretched side −0.40, and neither counts as a result.", "The least direct gap changes by −1 meV when squeezed and by +3 meV when stretched, so its dE/d ln V is 0.10 eV and its dE/dP is −1.6 meV per GPa. The two sides differ, so that slope is rough.", "The integral of the spin density's size, which is 0.70 μB per atom, changes by −0.11% when squeezed and by +0.10% when stretched, so d ln m/d ln V is 0.05.", "A slope of under 1 eV in the volume is within the method's error, so even its sign is unsure.", "The remaining notes are on the crystal's structure and ground state.", "The lowest calculated mixture of competing phases rests on the fitted energy of Fe, with which that metal's compounds are usually off by 0.1 eV for each of its atoms, and seldom by over 0.3. Alloys and other metal-rich compounds of Fe are left out in r²SCAN+U, and one of them might lower the mixture."]}, "run_times": {"this_property": ["r²SCAN+U relaxation in a fixed cell, 8 runs (22 atoms, 100 k-points, spin-polarised): from 28 s (1 step) to 63 s (4 steps) on 16 vCPUs (AMD EPYC), summing to 6.6 min.", "r²SCAN+U single point with band energies, 3 runs (22 atoms, 100 k-points, bands at 26 k-points, spin-polarised): 22 to 31 s each on 16 vCPUs (AMD EPYC), summing to 77 s.", "Together these used 2.1 vCPU-hours."]}}